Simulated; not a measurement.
{"reaction": "[Zn(H₂O)₆]²⁺ + C₄H₄NO₂⁻ ⇌ [Zn(C₄H₄NO₂)(H₂O)₅]⁺ + H₂O", "what": "Binding of C₄H₄NO₂⁻, to give Zn(II) with 1 × succinimidate, at a net charge of +1", "ligand": {"name": "succinimidate", "as_a_neutral_molecule": "C₄H₅NO₂", "SMILES_without_its_movable_protons,_and_with_its_donors_numbered": "[O:2]=C1CCC(=[O:3])[N-:1]1"}, "about": "An equilibrium in water at 25 °C and infinite dilution, of the sort that decides what wet etches, cleans and polishes dissolve and keep in solution. A complex here has one central atom, and is given in its lowest form found, with whatever number of bound waters that has. Ions and ligands are crossed to fill series, so many of these species would really precipitate, polymerise or react further, or form too slowly to be seen, and none of that is considered.", "series": ["Binding of C₄H₄NO₂⁻, to give M(II) with 1 × succinimidate, at a net charge of +1", "Binding of L, with a charge of −1, to give Zn(II) with 1 × L, at a net charge of +1", "Binding of C₄H₄NO₂⁻, to give Zn(II) with n × succinimidate, at a net charge of +2 − n"], "method": {"solvent": "There are two models of the water, both inside a continuum. The fuller one gives each solute 12 explicit outer waters, beyond any that are bound to its centre. The other has no outer waters. The continuum has no hydrogen bonds, and hydrates small or highly charged ions too weakly, so without outer waters a reaction that neutralises charge is often too favourable by many powers of ten.", "structures": "The learned potential OrbMol-v2, with a cheap continuum and corrections from DFT, searched the number of bound waters, the donors, the protons' places, the shape and the conformation. The lowest forms were then relaxed in B3LYP-D4 by PySCF, in C-PCM water with SMD's radii, with def2-SVP on H to F, def2-TZVP on heavier atoms (less the main groups' f functions), and diffuse functions on N, chalcogens and halogens. They were ranked by their free energy in ωB97M-V, the main method, less 8 kJ/mol for each bound water, which is our estimate of its gain from outer waters. The lowest was given outer waters, as were any close second and any likely form with one or two more bound waters, which may last only among outer ones. The lowest of those was then taken, by that method and the potential's vibrations, or by DFT's own where those were in doubt. It's used in every method. The model with no outer waters uses the form from which that cluster was begun, which needn't be its own lowest. Except under its clusters, a species is described below as it is with no outer waters.", "outer_waters": "The learned potential searched about 250 arrangements of the outer waters on that form, and B3LYP-D4 relaxed the whole of the likeliest cluster in which the solute keeps its protons and ligands. Its vibrations are from one-sided differences of DFT's forces, less the potential's estimate of their anharmonic error. A solute X has the chemical potential of X(H₂O)₁₂, less that of (H₂O)₁₂ at a twelfth of the liquid's concentration. One minimum so stands for the liquid's many arrangements. Bound waters may come off as it relaxes, which leaves more than 12 outer ones, and those further ones are subtracted at water's own chemical potential. The solute's conformation isn't searched again among the waters, so it may keep an inner hydrogen bond that they would really open. A free ligand, or an ion with only water's ligands, usually has the mean of two or three independent searches. Any CCSD(T) value with outer waters is ωB97M-V's, plus what CCSD(T) changes in the reaction without them, in which each proton is for this counted as H₃O⁺ less H₂O. There is none if a species has another form among the waters.", "free_energies": "All methods share the terms for nuclear motion: a rigid rotor with B3LYP-D4's unscaled harmonic vibrations, from differences of its forces, with Grimme's free-rotor entropy for modes under about 100 cm⁻¹. Small imaginary wavenumbers, which waters' nearly free turns often give, count as real. The terms include the spin's multiplicity and the symmetry number, which for a complex and its clusters is that of its donors on the nearest ideal polyhedron, halved if it's chiral and its ligand isn't. A linear complex has the whole molecule's, if that is larger. Other forms, conformers and orbital degeneracy aren't counted. Solutes are at 1 mol/L, and water is the pure liquid.", "energies": "Final energies are single points by PySCF, in the def2-TZVPD basis with density fitting, in SMD's continuum of water at 25 °C, with SMD18's radii for Br and I and at least 2 Å for each metal. Elements past Kr have def2's scalar-relativistic core potentials, and there is no other relativity, no spin–orbit coupling and no counterpoise correction. The second continuum is C-PCM, with 1.2 times the van der Waals radii (1.32 Å for H, and at least 2.4 Å for metals) and no surface tensions. The values in a vacuum are on the same structures. There most ions with two or more negative charges don't bind their last electrons, which only the basis holds in. CCSD(T) is a composite estimate of its basis limit in a vacuum, with ωB97M-V's solvation energy added: Hartree–Fock in quadruple zeta, MP2's correlation extrapolated from triple and quadruple zeta (both by PySCF), and Psi4's DLPNO-CCSD(T) less its local MP2 in triple zeta, with its normal cut-offs, but for a tight one on pairs and looser ones on triples. The bases are jun-cc-pV(n+d)Z for H, B to F and Al to Cl, cc-pwCVnZ for the d block, and aug-cc-pwCVnZ less its highest diffuse shell for the heavier p block, with core potentials from Cu on. The d block's outer cores and the heavier p block's d shells are correlated, and other cores are frozen. On 14 small reactions of ours, the local approximation was 0.014 eV (0.6% of their mean size) from canonical CCSD(T) on average, and at most 0.04 eV (3%), and bound every complex a little too weakly.", "water": "With outer waters, a water molecule's chemical potential is the step from (H₂O)₁₂ to (H₂O)₁₃, by the means of about 16 searches of each. Without them, it's that of one molecule in the continuum, at 55.34 mol/L.", "properties": "Charges, spins and Wiberg's bond orders are of ωB97M-V's orbitals in SMD, in intrinsic atomic orbitals that are built on the free atoms' Hartree–Fock orbitals. The frontier levels are that calculation's too, where the lowest empty one is often a diffuse state, and the dipole is about the centre of mass.", "tests": "Of 464 species that were searched again with twice the starts, 13 came out over 14 kJ/mol lower with outer waters, which is 2.5 powers of ten in a constant, and 13 as much higher. The largest fall was 25 kJ/mol. Of 925 searches of outer waters on ions that had several, 1 ended over 25 kJ/mol above their middle one, or the lower of two. Such a stray is left out, but wouldn't be noticed in a complex with a ligand, which nearly always has only one. In 189 reactions with no outer waters, ωB97M-V/def2-QZVPPD was 2.9 kJ/mol from the main method on average (4.2% of their free energies' mean size). In 189 reactions with no outer waters, ωB97M-V by Psi4 was 0.9 kJ/mol from the main method on average (1.3% of their free energies' mean size).", "runs": "The runs below include those on rival forms, whose warnings needn't apply to the forms that are used."}, "doubts": ["Some of these results are doubtful; see the notes after them."], "results": [{"model": "with 12 outer waters", "equation": "[Zn(H₂O)₆]²⁺ + C₄H₄NO₂⁻ ⇌ [Zn(C₄H₄NO₂)(H₂O)₅]⁺ + H₂O", "known_error": "Against 553 binding constants that were measured, or follow from measured constants, ωB97M-V's values with 12 outer waters were 2.5 powers of ten off on average (50% of their mean size), with a mean error of +1.8. The other methods' average misses were: PBE0-D3(BJ) 3.3, r²SCAN-D4 2.9, CCSD(T) 2.5 (on 131). Between like-charged cases that differ only in the ion or the ligand, the 2741 changes were off by 67% of their measured mean size, and 92% of the 1754 of a power of ten or more had the right sign. Within one oxidation state, the 2708 changes were off by 67% of their measured mean size, and 92% of the 1736 of a power of ten or more had the right sign. The check of ωB97M-V, whose marks were 2 powers of ten, 50% and 85%, was missed. For the 270 with a ligand that we class, like this one, as binding by one donor, the mean error was +0.3, with a standard deviation of 1.9. For the 137 with this case's charges, the mean error was +1.3, with a standard deviation of 2.0. For the 45 with this ion, the mean error was +2.7, with a standard deviation of 2.1. Too few have this ligand to give an error for those.", "scatter": "Independent searches of one solute's outer waters scatter by about 6 kJ/mol, which here is a standard deviation of about 1.3 in the value.", "log₁₀ K of binding": {"ωB97M-V": 4.7, "PBE0-D3(BJ)": 5.6, "r²SCAN-D4": 4.9, "CCSD(T)": 4.5}, "agreement": "The 4 methods agree in sign, and span 1.1, or 23% of ωB97M-V's value. They share the structures and the model of the water, whose errors aren't in that spread."}, {"model": "with no outer waters", "equation": "[Zn(H₂O)₆]²⁺ + C₄H₄NO₂⁻ ⇌ [Zn(C₄H₄NO₂)(H₂O)₅]⁺ + H₂O", "known_error": "Against 553 binding constants that were measured, or follow from measured constants, ωB97M-V's values with no outer waters were 9.3 powers of ten off on average (185% of their mean size), with a mean error of +9.3. The other methods' average misses were: PBE0-D3(BJ) 10.0, r²SCAN-D4 10.1, LC-ωPBE-D3(BJ) 10.4, CCSD(T) 9.1 (on 188). Between like-charged cases that differ only in the ion or the ligand, the 2741 changes were off by 121% of their measured mean size, and 93% of the 1754 of a power of ten or more had the right sign. Within one oxidation state, the 2708 changes were off by 120% of their measured mean size, and 93% of the 1736 of a power of ten or more had the right sign. The check of ωB97M-V, whose marks were 2 powers of ten, 50% and 85%, was missed. For the 270 with a ligand that we class, like this one, as binding by one donor, the mean error was +6.9, with a standard deviation of 5.1. For the 137 with this case's charges, the mean error was +7.7, with a standard deviation of 4.2. For the 45 with this ion, the mean error was +8.0, with a standard deviation of 5.3. Too few have this ligand to give an error for those.", "log₁₀ K of binding": {"ωB97M-V": 9.5, "PBE0-D3(BJ)": 10.7, "r²SCAN-D4": 10.4, "LC-ωPBE-D3(BJ)": 10.5, "CCSD(T)": 9.3}, "agreement": "The 5 methods agree in sign, and span 1.4, or 15% of ωB97M-V's value. They share the structures and the model of the water, whose errors aren't in that spread.", "in_another_continuum": {"ωB97M-V in C-PCM": 14.8}}], "free_energy's_parts_kJ_per_mol": {"ωB97M-V energy in a vacuum": -923.5, "ωB97M-V SMD solvation": 840.8, "B3LYP-D4 nuclear motion, with spin and symmetry": 28.3, "total with no outer waters": -54.3, "ωB97M-V change to the model with outer waters": 27.7, "total with 12 outer waters": -26.6}, "species": [{"species": "[Zn(H₂O)₆]²⁺", "spin": "singlet", "coordination_number": 6, "shape": "octahedral", "bonds_to_the_centre": [{"donor": "H₂O", "B3LYP-D4_lengths_Å": [2.12, 2.12, 2.121, 2.125, 2.128, 2.128], "ωB97M-V_bond_orders": [0.11, 0.11, 0.11, 0.11, 0.11, 0.11]}], "ωB97M-V_charges_e": {"Zn": 1.58, "H₂O, on average": 0.07}, "most_positive_proton": {"on": "O", "ωB97M-V_charge_e": 0.436, "B3LYP-D4_bond_length_Å": 0.971}, "ωB97M-V_levels_eV": {"highest filled": -12.048, "lowest empty": 0.319}, "ωB97M-V_dipole_D": 6.14, "ωB97M-V_SMD_solvation_energy_kJ_per_mol": -912.2, "CCSD_T1_diagnostic": 0.0096, "B3LYP-D4_zero_point_energy_kJ_per_mol": 382.4, "B3LYP-D4_symmetric_stretch_of_the_bonds_to_the_centre_cm⁻¹": 347, "symmetry_number": 24, "searched": {"relaxations by the learned potential": 264, "constitutions ranked by DFT": 9, "forms that DFT began to relax": 6}, "other_forms": [{"form": "[Zn(H₂O)₅]²⁺", "spin": "singlet", "shape": "trigonal bipyramidal", "donors": {"H₂O": 5}, "free_energy_above_it_with_no_outer_waters_kJ_per_mol": {"ωB97M-V": 15.4, "PBE0-D3(BJ)": 12.4, "r²SCAN-D4": 18.5, "LC-ωPBE-D3(BJ)": 10.0}}], "its_clusters_with_outer_waters": [{"hydrogen_bonds_given_to_the_outer_waters": 12, "hydrogen_bonds_taken_from_them": 5, "ωB97M-V_charge_on_them_e": 0.56, "B3LYP-D4_bonds_to_the_centre_Å": {"H₂O": [2.102, 2.126, 2.15, 2.161, 2.169, 2.171]}, "ωB97M-V_chemical_potential_less_that_with_no_outer_waters_kJ_per_mol": -14.2}, {"hydrogen_bonds_given_to_the_outer_waters": 12, "hydrogen_bonds_taken_from_them": 5, "ωB97M-V_charge_on_them_e": 0.54, "B3LYP-D4_bonds_to_the_centre_Å": {"H₂O": [2.125, 2.137, 2.139, 2.141, 2.162, 2.184]}, "ωB97M-V_chemical_potential_less_that_with_no_outer_waters_kJ_per_mol": -15.3}, {"hydrogen_bonds_given_to_the_outer_waters": 11, "hydrogen_bonds_taken_from_them": 4, "ωB97M-V_charge_on_them_e": 0.56, "B3LYP-D4_bonds_to_the_centre_Å": {"H₂O": [2.119, 2.123, 2.126, 2.138, 2.162, 2.198]}, "ωB97M-V_chemical_potential_less_that_with_no_outer_waters_kJ_per_mol": -17.9}]}, {"species": "C₄H₄NO₂⁻", "spin": "singlet", "ωB97M-V_most_negative_donor's_charge_e": -0.7, "ωB97M-V_levels_eV": {"highest filled": -9.296, "lowest empty": 1.234}, "ωB97M-V_dipole_D": 8.16, "ωB97M-V_SMD_solvation_energy_kJ_per_mol": -280.3, "CCSD_T1_diagnostic": 0.0166, "B3LYP-D4_zero_point_energy_kJ_per_mol": 205.7, "symmetry_number": 2, "searched": {"relaxations by the learned potential": 132, "constitutions ranked by DFT": 1, "forms that DFT began to relax": 1}, "its_clusters_with_outer_waters": [{"hydrogen_bonds_given_to_the_outer_waters": 0, "hydrogen_bonds_taken_from_them": 6, "ωB97M-V_charge_on_them_e": -0.41, "ωB97M-V_chemical_potential_less_that_with_no_outer_waters_kJ_per_mol": -4.5}, {"hydrogen_bonds_given_to_the_outer_waters": 0, "hydrogen_bonds_taken_from_them": 6, "ωB97M-V_charge_on_them_e": -0.41, "ωB97M-V_chemical_potential_less_that_with_no_outer_waters_kJ_per_mol": -7.5}, {"hydrogen_bonds_given_to_the_outer_waters": 0, "hydrogen_bonds_taken_from_them": 6, "ωB97M-V_charge_on_them_e": -0.41, "ωB97M-V_chemical_potential_less_that_with_no_outer_waters_kJ_per_mol": -3.2}]}, {"species": "[Zn(C₄H₄NO₂)(H₂O)₅]⁺", "spin": "singlet", "coordination_number": 6, "shape": "octahedral", "opposite_each_other": ["H₂O and H₂O", "H₂O and H₂O", "H₂O and amide N of C₄H₄NO₂"], "bonds_to_the_centre": [{"donor": "amide N of C₄H₄NO₂", "B3LYP-D4_lengths_Å": [2.094], "ωB97M-V_bond_orders": [0.18]}, {"donor": "H₂O", "B3LYP-D4_lengths_Å": [2.13, 2.131, 2.174, 2.18, 2.185], "ωB97M-V_bond_orders": [0.11, 0.11, 0.1, 0.09, 0.09]}], "ωB97M-V_charges_e": {"Zn": 1.55, "C₄H₄NO₂": -0.68, "H₂O, on average": 0.03}, "most_positive_proton": {"on": "O", "ωB97M-V_charge_e": 0.431, "B3LYP-D4_bond_length_Å": 0.971}, "ωB97M-V_levels_eV": {"highest filled": -10.191, "lowest empty": 0.429}, "ωB97M-V_dipole_D": 10.49, "ωB97M-V_SMD_solvation_energy_kJ_per_mol": -320.9, "CCSD_T1_diagnostic": 0.0129, "B3LYP-D4_zero_point_energy_kJ_per_mol": 533.7, "symmetry_number": 4, "searched": {"relaxations by the learned potential": 220, "constitutions ranked by DFT": 23, "forms that DFT began to relax": 9}, "other_forms": [{"form": "[Zn(C₄H₄NO₂)(H₂O)₄]⁺", "spin": "singlet", "shape": "trigonal bipyramidal", "donors": {"amide N of C₄H₄NO₂": 1, "H₂O": 4}, "free_energy_above_it_with_no_outer_waters_kJ_per_mol": {"ωB97M-V": 5.5, "PBE0-D3(BJ)": 2.4, "r²SCAN-D4": 8.4, "LC-ωPBE-D3(BJ)": -0.2}}], "B3LYP-D4_harmonic_wavenumbers_cm⁻¹": "42i 23 42 51 81 90 94 101 101 111 128 131 134 157 163 212 224 228 242 271 274 314 323 383 395 398 408 420 468 519 526 538 564 572 588 592 599 664 690 828 892 913 946 1016 1017 1019 1146 1223 1267 1269 1315 1388 1396 1407 1574 1578 1579 1582 1599 1620 1724 3071 3076 3121 3129 3169 3174 3751 3751 3753 3797 3798 3828 3829 3830", "B3LYP-D4_atoms_Å": "Zn 0.000 0.000 0.000; O -3.009 -1.207 0.824; C -2.082 -1.860 1.328; C -2.284 -3.074 2.214; C -0.861 -3.484 2.585; C 0.001 -2.473 1.856; O 1.242 -2.465 1.891; N -0.755 -1.573 1.157; H -2.834 -3.840 1.647; H -2.907 -2.790 3.075; H -0.647 -3.423 3.663; H -0.585 -4.497 2.252; O -0.065 -1.245 -1.794; O 0.157 1.352 1.703; O -1.915 0.848 -0.394; O 0.777 1.532 -1.332; O 2.043 -0.500 0.338; H 1.648 1.870 -1.066; H -2.501 0.135 -0.011; H -0.099 -0.750 -2.629; H 1.062 1.664 1.868; H 2.484 -0.830 -0.461; H 0.208 2.316 -1.393; H -0.377 2.158 1.609; H -0.830 -1.842 -1.820; H -2.126 0.892 -1.340; H 1.930 -1.292 0.937", "its_clusters_with_outer_waters": [{"hydrogen_bonds_given_to_the_outer_waters": 8, "hydrogen_bonds_taken_from_them": 7, "ωB97M-V_charge_on_them_e": 0.19, "B3LYP-D4_bonds_to_the_centre_Å": {"amide N of C₄H₄NO₂": [2.127], "H₂O": [2.142, 2.166, 2.172, 2.176, 2.183]}, "ωB97M-V_chemical_potential_less_that_with_no_outer_waters_kJ_per_mol": -2.2}], "the_first_cluster's_B3LYP-D4_atoms_Å": "Zn 0.000 0.000 0.000; O -2.878 -1.300 1.280; C -1.856 -1.872 1.701; C -1.875 -2.948 2.766; C -0.400 -3.297 2.942; C 0.292 -2.377 1.961; O 1.526 -2.334 1.803; N -0.590 -1.600 1.270; H -2.496 -3.787 2.418; H -2.348 -2.541 3.673; H -0.012 -3.103 3.953; H -0.153 -4.339 2.688; O -0.814 -0.869 -1.822; O 0.876 1.005 1.728; O -1.851 1.010 0.376; O 0.666 1.693 -1.187; O 1.917 -0.922 -0.407; H 1.657 1.722 -1.163; H -2.467 0.275 0.604; H -0.896 -0.180 -2.522; H 1.806 1.329 1.697; H 1.823 -1.558 -1.161; H 0.347 2.565 -0.844; H 0.324 1.806 1.909; H -1.724 -1.253 -1.711; H -2.222 1.521 -0.392; H 1.994 -1.484 0.407; O -2.560 2.678 -1.631; H -1.915 3.318 -1.262; H -2.093 2.290 -2.401; O 3.002 -3.191 3.946; H 2.522 -2.944 3.118; H 3.941 -3.074 3.740; O 0.010 -0.019 4.220; H 0.726 -0.456 4.738; H 0.411 0.226 3.359; O -1.013 2.925 2.160; H -1.181 2.796 3.126; H -1.553 2.254 1.687; O -3.268 -1.919 -1.418; H -3.972 -1.398 -1.833; H -3.314 -1.697 -0.464; O 1.943 -1.343 5.685; H 2.391 -1.995 5.090; H 2.652 -0.770 6.013; O 1.221 -2.586 -2.442; H 0.393 -2.053 -2.384; H 1.588 -2.397 -3.319; O 3.447 2.052 1.730; H 3.467 2.975 2.028; H 4.097 1.593 2.286; O -0.825 1.354 -3.414; H -0.481 1.479 -4.311; H -0.100 1.600 -2.791; O -1.304 2.277 4.811; H -0.781 1.438 4.717; H -0.787 2.836 5.411; O 3.363 1.357 -0.982; H 3.058 0.439 -0.808; H 3.531 1.706 -0.081; O -0.454 4.019 -0.292; H -0.600 3.882 0.670; H -0.035 4.888 -0.385"}], "notes_on_the_results": {"doubts": ["C₄H₄NO₂⁻: In a cluster with outer waters: It has an imaginary wavenumber of 110i cm⁻¹, which was counted as real, so it may not be a minimum."]}, "run_times": ["a search by a learned potential (OrbMol-v2, with a cheap continuum), with single points by B3LYP-D4 in C-PCM water in PySCF, 3 runs (3 to 22 atoms): 18 to 226 s each on 8 vCPUs (AMD EPYC).", "relaxation of the likeliest forms by B3LYP-D4 in C-PCM water, in PySCF, 2 runs (19 to 27 atoms): 412 to 1,139 s each on 8 vCPUs (AMD EPYC).", "a search by a learned potential (OrbMol-v2, with a cheap continuum), with single points and forces by B3LYP-D4 in C-PCM water in PySCF (19 atoms): 164 s on 8 vCPUs (AMD EPYC).", "relaxation of the likeliest forms by B3LYP-D4 in C-PCM water, in PySCF, 2 runs (3 to 11 atoms): 17 to 37 s each on 4 vCPUs (AMD EPYC).", "vibrations by B3LYP-D4 in C-PCM water, in PySCF, 2 runs (3 to 11 atoms): 5 to 181 s each on 4 vCPUs (AMD EPYC).", "def2-TZVPD single points in PySCF, in four functionals in SMD water, and in ωB97M-V also in C-PCM and a vacuum, 6 runs (3 to 24 atoms): 11 to 1,037 s each on 4 vCPUs (AMD EPYC).", "vibrations by B3LYP-D4 in C-PCM water, in PySCF, 4 runs (16 to 27 atoms): 155 to 964 s each on 16 vCPUs (AMD EPYC).", "a search of outer waters by a learned potential (OrbMol-v2, with a cheap continuum), 7 runs (47 to 63 atoms): 652 to 1,859 s each on 32 vCPUs (AMD EPYC, Intel Xeon).", "relaxation with outer waters by B3LYP-D4 in C-PCM water, in PySCF, 6 runs (47 to 55 atoms): 561 to 756 s each on 16 vCPUs (AMD EPYC, Intel Xeon).", "vibrations with outer waters by B3LYP-D4 in C-PCM water, in PySCF, 12 runs (47 to 63 atoms): 1,631 to 3,891 s each on 32 vCPUs (AMD EPYC, Intel Xeon).", "def2-TZVPD single points in PySCF, in three functionals in SMD water, 6 runs (47 to 55 atoms): 694 to 1,275 s each on 16 vCPUs (AMD EPYC, Intel Xeon).", "a search by a learned potential (OrbMol-v2, with a cheap continuum), with single points and forces by B3LYP-D4 in C-PCM water in PySCF (27 atoms): 539 s on 16 vCPUs (Intel Xeon).", "def2-TZVPD single points in PySCF, in four functionals in SMD water, and in ωB97M-V also in C-PCM and a vacuum, 3 runs (27 atoms): 502 to 654 s each on 8 vCPUs (AMD EPYC).", "relaxation with outer waters by B3LYP-D4 in C-PCM water, in PySCF (63 atoms): 883 s on 32 vCPUs (AMD EPYC).", "def2-TZVPD single points in PySCF, in three functionals in SMD water (63 atoms): 1,241 s on 32 vCPUs (AMD EPYC)."]}